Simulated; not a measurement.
{"formula": "LiPr2OsO6", "space_group": "P2_1/c", "property": "lattice thermal conductivity", "of": {"temperature_K": 300}, "method": {"name": "the phonons' Boltzmann equation with three-phonon, four-phonon and isotope scattering but none by spins, and wave-like tunnelling between branches, on forces from r²SCAN", "program": "Our DFT code, phono3py 4.13 and FourPhonon 1.3, with our own scripts for the force constants", "known_error": "In our test of r²SCAN near 300 K on 44 crystals that are bonded in three dimensions, it lay typically 13% above single crystals' measured values and 50% above polycrystals', and one in ten was off by a factor of 2. None of those was a metal or a magnet, or held hydrogen."}, "notes": ["The crystal is taken as perfectly ordered, and any mixing of its elements on one kind of site, as in a solid solution, would usually lower the conductivity, and greatly if their masses differ widely.", "The conductivity is a mean over directions, for the perfect lattice as it is at 0 K, whether or not that survives to this temperature.", "The force constants were fitted to the forces in 36 randomly displaced supercells, with Born charges found by perturbation theory in our DFT code with PBEsol+U, on the crystal as relaxed in that, with a U of 2.5 eV on Os.", "The strongest bonds set the cubic forces' share, which says little of a loosely held atom.", "The carriers' medians are weighted by the heat that each mode carries, and that of the free path needn't be the product of the other two. These medians follow whichever modes still carry the heat, so more scattering can raise them.", "Branches are counted from the lowest at each wavevector.", "The phonons' mesh has 315 wavevectors, and a listed mode's share of the heat is that of all its equivalent wavevectors together. The modes nearest Γ also stand for the longer waves that the mesh misses, so their shares, and those of the lowest frequencies, depend on the mesh.", "Tunnelling between branches is in the conductivity, and is left out of the shares of the heat and of the medians.", "The 4f levels of Pr, which scatter phonons and hold heat in a real crystal, are left out.", "The heat capacity and the diffusivity too are the vibrations' alone.", "Wavevectors q are in the reciprocal axes of the conventional cell.", "Our tests of these vibrations against measurement had no crystal with a partly filled 4f shell in the core.", "The values leave out spin–orbit coupling.", "The remaining notes are on the crystal's structure and ground state.", "Pr is calculated as trivalent, with its 4f electrons held in the core, so their moment and levels are left out. Its PAW file is pslibrary's, regenerated with an added f projector that was set by agreement with VASP.", "Pr's filled 4f level can really lie above the anions' bands, and narrow the gap greatly.", "With spin–orbit coupling a gap in r²SCAN is usually too narrow, so it needn't be nearer the real one than the gap without.", "The ground state's values with spin–orbit coupling are our DFT code's without it, plus the changes that VASP finds in r²SCAN, since our DFT code can't add it with our PAW files that hold 4f electrons in the core.", "The magnetic orders were compared without spin–orbit coupling, which is strong on Os, and can change which is lowest.", "r²SCAN can choose the wrong magnetic order, or give one to a crystal that really has none."], "caution": "The crystal's structure or ground state is in some doubt; see the notes after the results.", "structure": {"cell": {"a": 5.486, "b": 5.748, "c": 9.505, "beta": 124.84}, "sites": [["Li", "2a", 0, 0, 0], ["Pr", "4e", 0.2348, 0.0622, 0.7489], ["Os", "2d", 0.5, 0, 0.5], ["O", "4e", 0.1661, 0.1917, 0.4556], ["O", "4e", 0.2636, 0.7154, 0.4517], ["O", "4e", 0.3448, 0.0248, 0.2566]], "relaxed_in": "r²SCAN", "starting_structure": "a calculated one from the Materials Project"}, "values": {"conductivity_W_per_m_K": 3.7, "conductivity_by_axis_W_per_m_K": {"a": 3.8, "b": 2.8, "c": 4.1}, "principal_conductivities_W_per_m_K": [2.8, 3.7, 4.5], "isotopically_pure_conductivity_W_per_m_K": 3.7, "conductivity_in_100_nm_grains_W_per_m_K": 2.6, "conductivity_by_axis_within_one_100_nm_grain_W_per_m_K": {"a": 2.7, "b": 2.1, "c": 2.8}, "frequency_below_which_heat_is_carried_in_100_nm_grains_cm-1": {"50%": 60, "90%": 147}, "percent_of_heat_by_the_lowest_three_branches_in_100_nm_grains": 68, "lattice_thermal_diffusivity_mm2_per_s": 1.4, "isochoric_heat_capacity_MJ_per_m3_K": 2.67, "heat_carriers": {"median_free_path_nm": 36, "median_speed_km_per_s": 2.7, "median_lifetime_ps": 11, "percent_of_heat_capacity_that_carries_half_the_heat": 0.61}, "frequency_below_which_heat_is_carried_cm-1": {"50%": 51, "90%": 125}, "percent_of_heat_by_frequency_cm-1": {"0 to 50": 48, "50 to 75": 28, "75 to 100": 10, "100 to 125": 4, "125 to 150": 3, "150 to 175": 1, "175 to 200": 0, "200 to 225": 0, "225 to 250": 0, "over 250": 5}, "percent_of_heat_by_branch": {"1": 21, "2": 30, "3": 25, "4": 5, "5": 3, "6": 2, "7 to 60": 14}, "modes_that_carry_the_most_heat": [{"branch": 2, "at": "q = (0, 1/7, 0)", "equivalent_wavevectors": 2, "frequency_cm-1": 27, "speed_km_per_s": 3.2, "lifetime_ps": 56, "percent_of_heat": 3.6}, {"branch": 3, "at": "q = (1/9, 0, −1/5)", "equivalent_wavevectors": 2, "frequency_cm-1": 40, "speed_km_per_s": 4.9, "lifetime_ps": 27, "percent_of_heat": 3.5}, {"branch": 3, "at": "q = (1/9, 0, 0)", "equivalent_wavevectors": 2, "frequency_cm-1": 42, "speed_km_per_s": 4.9, "lifetime_ps": 25, "percent_of_heat": 3.4}, {"branch": 2, "at": "q = (0, 0, 1/5)", "equivalent_wavevectors": 2, "frequency_cm-1": 28, "speed_km_per_s": 3.2, "lifetime_ps": 56, "percent_of_heat": 3.3}, {"branch": 3, "at": "q = (0, 0, 1/5)", "equivalent_wavevectors": 2, "frequency_cm-1": 44, "speed_km_per_s": 4.9, "lifetime_ps": 21, "percent_of_heat": 2.9}, {"branch": 3, "at": "q = (1/9, 1/7, −1/5)", "equivalent_wavevectors": 4, "frequency_cm-1": 55, "speed_km_per_s": 4.6, "lifetime_ps": 11, "percent_of_heat": 2.3}, {"branch": 3, "at": "q = (0, 1/7, 1/5)", "equivalent_wavevectors": 4, "frequency_cm-1": 60, "speed_km_per_s": 4.5, "lifetime_ps": 10, "percent_of_heat": 2.1}, {"branch": 2, "at": "q = (1/9, 1/7, −1/5)", "equivalent_wavevectors": 4, "frequency_cm-1": 33, "speed_km_per_s": 2.9, "lifetime_ps": 24, "percent_of_heat": 2.1}], "heat_capacity_weighted_anharmonic_linewidth_percent_of_frequency": 3.2, "cubic_forces_at_classical_thermal_displacements_percent_of_harmonic": 16, "four_phonon_percent_of_heat_carrying_phonons_scattering": 7, "tunnelling_percent_of_conductivity": 9}, "ground_state": {"method": "r²SCAN", "program": "our DFT code", "energy_above_hull_meV_per_atom": 0, "magnetic_order_without_4f_moments": "antiferromagnetic"}, "notes_on_the_results": {"notes": ["The direction of the lowest principal value lies along b.", "The forces are those of the antiferromagnetic state that was calculated, at 0 K. Its spins then have less symmetry than the crystal, so the fit averages the force constants over their domains, and misses the harmonic forces by 0.3%. Heat that the spins carry is left out, and so is their scattering of phonons. That scattering would lower the lattice's part, above all where the spins are disordered. In our test at 300 K, MnF₂, MnO and MnTe, and NiO and Fe₂O₃ with a U, came out at 0.7 to 1.4 times their measured conductivities, but Cr₂O₃ at 3.4 times.", "The conductivity would be 7% higher without four-phonon scattering, and unchanged in the relaxation-time approximation.", "Our own correction for the longest sound waves, which phono3py's mesh samples poorly, gives 16% of the conductivity.", "The grains' walls are taken to scatter every phonon. The conductivity in grains includes 0.34 W/(m K) of tunnelling, which was calculated again with the walls' scattering added to the modes' widths. The values by axis within one grain include tunnelling.", "Tunnelling isn't calculated again for the mean values without four-phonon scattering and with one isotope of each element, but is held at 0.34 W/(m K).", "By the fitted force constants, the lowest optical mode at Γ is 76 cm⁻¹, with 59% of its kinetic energy on Pr and 31% on Os; and the lowest mode of the waves that double the cell, at q = (1/2, 1/2, 1/2), is 59 cm⁻¹, with 70% of its kinetic energy on Pr and 20% on Os. A mode can be low because its atoms are heavy, so these shares needn't show which atom is held most loosely.", "A separate calculation of its harmonic spectrum, by frozen waves, found no imaginary mode at its own wavevectors.", "The remaining notes are on the crystal's structure and ground state.", "The ground state's band edges weren't searched for again with spin–orbit coupling, so its gap with that may be too wide.", "Without a U, the gap in r²SCAN of a compound with moments on an open d shell can be several times too narrow."]}, "run_times": {"this_property": ["Drawing of randomly displaced supercells: 4 s on 4 vCPUs (Intel Xeon).", "Our DFT code, r²SCAN single point, 40 runs (spin-polarised): from 33 s (120 atoms, 4 k-points) to 5.6 min (200 atoms, 12 k-points) on 16 vCPUs (AMD EPYC), summing to 55 min.", "Our DFT code, PBEsol+U single point, 2 runs (40 atoms, spin-polarised): 25 s (3×3×3 k-mesh) and 72 s (90 k-points) on 16 vCPUs (AMD EPYC).", "Our DFT code, PBEsol+U relaxation (40 atoms, 3×3×3 k-mesh, spin-polarised, 6 steps): 51 s on 16 vCPUs (AMD EPYC).", "Our DFT code, PBEsol+U single point with band energies, 2 runs (40 atoms, 90 k-points, spin-polarised): 88 s (bands at 24 k-points) and 1.8 min (bands at 93 k-points) on 16 vCPUs (AMD EPYC).", "Our DFT code, PBEsol+U DFPT permittivity and Born charges with their ground state (40 atoms, 48 k-points, 4×4×4 k-mesh for the field's response in a reduced basis, spin-polarised): 12 min on 32 vCPUs (AMD EPYC).", "phono3py and FourPhonon, phonon Boltzmann transport with three-phonon scattering and randomly sampled four-phonon processes, after a fit of force constants to given forces (20 atoms, 315 three-phonon q-points): 4.9 min on 16 vCPUs (AMD EPYC).", "Together these used 24 vCPU-hours."]}}